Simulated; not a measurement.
{"formula": "CrMn2FeN", "space_group": "P4/mmm", "property": "magnetic moments under pressure", "method": {"name": "r²SCAN, from cells of slightly less and more volume with the shape and atoms relaxed, at 0 K", "program": "dft", "known_error": "In our tests of r²SCAN on three strongly magnetic metals, the net moment's fall with pressure was within 12% of the measured one in two of them, but three times too small in YFe₂, and in 29 crystals whose d ln m/d ln V was 1 or more, another meta-GGA found no magnetic order in half, and typically differed by a factor of two in the rest."}, "notes": ["r²SCAN can give V, Cr or Mn moments that are too large, or that the real metal lacks, and may then make it far too soft. In one test, on ten metals in which a third or more of the atoms were of those elements and had at least 1 μB, three bulk moduli were 24 to 43% below the measured ones, and the rest within 18%.", "The remaining notes are on the crystal's structure and ground state.", "r²SCAN can give a metal moments that are too large, or that the real one lacks, and can choose the wrong order.", "r²SCAN puts the magnetic metals Cr, Fe and Co too low in energy beside many of their compounds, so this crystal's energy above the hull may be too high."], "values": {"log_moment_slope_with_log_volume": 0.72, "hydrostatic_bulk_modulus_GPa": 136}, "structure": {"cell": {"a": 3.949, "c": 3.868}, "sites": [["Cr", "1a", 0, 0, 0], ["Mn", "2e", 0, 0.5, 0.5], ["Fe", "1c", 0.5, 0.5, 0], ["N", "1b", 0, 0, 0.5]], "relaxed_in": "r²SCAN", "starting_structure": "a calculated one from the Alexandria database"}, "ground_state": {"method": "r²SCAN", "program": "dft", "energy_above_hull_meV_per_atom": 136, "magnetic_order": "ferrimagnetic"}, "notes_on_the_results": {"notes": ["With 2% less and more volume (steps of 0.02 in ln V), and the shape and atoms relaxed, in the same magnetic order, the pressure changes by +2.85 and −2.61 GPa, which is a bulk modulus of 136 GPa. Each 1% of volume changes a by 0.36% and c by 0.27%.", "The integral of the spin density's size, which is 2.63 μB per atom, changes by −1.46% when squeezed and by +1.43% when stretched, so d ln m/d ln V is 0.72. The net moment changes by −0.072 and +0.071 μB per formula unit."]}, "run_times": {"this_property": ["r²SCAN relaxation in a fixed cell, 5 runs (5 atoms, 1,458 k-points, spin-polarised, 1 step): 5 to 23 s each on 16 vCPUs, summing to 71 s."]}}